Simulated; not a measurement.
{"formula": "Ce3TiSb5", "space_group": "P6_3/mcm", "property": "relaxed structure and formation energy", "method": {"name": "r²SCAN+rVV10", "program": "dft"}, "notes": ["A learned potential took the relaxation's first steps, and DFT finished it. No distortion of lower symmetry was looked for, except any that an order of spins or orbitals brings, so the crystal may be unstable against one.", "The values with spin–orbit coupling rest on a further run, with no atom moved and the spins started along c. All the others leave it out.", "The hull is built from a list of measured and predicted phases of these elements, in the same method. Most of those were relaxed by a learned potential and then loosely by DFT, which in a few left the potential's cell as it was.", "In our tests the cohesive energies of 22 transition metals missed by 0.4 eV per atom on average, and a compound carries its elements' errors in proportion.", "The states at the Fermi level are averaged over about 0.1 eV.", "A label such as Sb1 counts that element's sites, in the structure's order.", "Our list of phases has no other structure of this formula, so none was compared.", "r²SCAN leaves the 4f electron of trivalent Ce at the Fermi level, which can make an insulator a metal. A partly filled 4f shell has several states in r²SCAN, and a calculation can end in one that is up to 0.1 eV per atom above the lowest.", "r²SCAN+rVV10 can give a metal moments that are too large, or that the real one lacks, and can choose the wrong order.", "The moment on Ce is the spin alone, without the orbital moment, which opposes the spin and is usually larger."], "caution": "Some of these results are doubtful; see the notes after them.", "structure": {"cell": {"a": 9.429, "c": 6.217}, "sites": [["Ce", "6g", 0.3833, 0, 0.25], ["Ti", "2b", 0, 0, 0], ["Sb", "4d", "1/3", "2/3", 0], ["Sb", "6g", 0.7479, 0, 0.25]], "relaxed_in": "r²SCAN+rVV10", "before_relaxation": {"source": "a measured one from the Crystallography Open Database", "space_group": "P6_3/mcm", "cell": {"a": 9.428, "c": 6.232}, "sites": [["Ce", "6g", 0.3826, 0, 0.25], ["Ti", "2b", 0, 0, 0], ["Sb", "4d", "1/3", "2/3", 0], ["Sb", "6g", 0.7469, 0, 0.25]]}}, "values": {"formation_energy_eV_per_atom": -1.094, "energy_above_hull_meV_per_atom": 0, "cohesive_energy_eV_per_atom": 4.64, "band_gap_eV": 0.0, "states_at_fermi_level_per_eV_per_atom": 0.57, "unenhanced_sommerfeld_coefficient_mJ_per_K2_per_mol_of_atoms": 1.34, "density_g_per_cm3": 7.47, "volume_Å3_per_atom": 26.59, "magnetic_order": "ferromagnetic", "kind_of_order_is_decided_in_this_method": false, "net_moment_μB_per_formula_unit": 2.97, "formation_energy_with_spin_orbit_eV_per_atom": -1.099, "band_gap_with_spin_orbit_eV": 0.0, "states_at_fermi_level_with_spin_orbit_per_eV_per_atom": 0.53, "dimensions_of_bonding": 3, "is_polar": false, "nearest_neighbours_Å": {"Ti–Sb": 2.84, "Sb–Sb": 3.11, "Ce–Sb": 3.18}, "neighbours": {"Ce": "9 Sb at 3.18 to 3.44 Å and 2 Ce at 3.81 Å", "Ti": "6 Sb at 2.84 Å and 2 Ti at 3.11 Å", "Sb1": "2 Sb at 3.11 Å and 6 Ce at 3.32 Å", "Sb2": "2 Ti at 2.84 Å (66° apart) and 5 Ce (2 at 3.18, 2 at 3.35 and 1 at 3.44 Å)"}, "shortest_distances_of_other_pairs_Å": {"Ce–Ti": 3.93}, "lowest_mixture_of_other_formulas": [{"formula": "CeSb", "space_group": "Fm-3m", "share_of_atoms": 0.667, "formation_energy_eV_per_atom": -1.364, "structure_is_from": "the Materials Project"}, {"formula": "TiSb2", "space_group": "I4/mcm", "share_of_atoms": 0.333, "formation_energy_eV_per_atom": -0.451, "structure_is_from": "the Materials Project"}], "energy_above_that_mixture_meV_per_atom": -35}, "measured": ["Measured at 295 K: a = 9.428 Å and c = 6.232 Å (Moore et al., Chemistry of Materials, 2002; COD 4000204). The relaxed volume is 0.2% smaller. In the measured cell, the relaxed fractional coordinates put every atom within 0.01 Å of its measured place.", "The measured magnetic order of its Ce atoms is antiferromagnetic, at 2 K, by magnetisation and specific heat, on a single crystal (Ogasawara, thesis, 2019).", "The measured ordered moment of its Ce atoms is 2.15 μB, the greatest amplitude in two coexisting magnetic phases, at 1.5 K, by neutron diffraction, on a powder (Ritter et al., Journal of Physics Condensed Matter, 2021). In Ce the orbital moment opposes the spin and is often the larger, so the measured moment can't be compared with a calculated spin, and any nearness of the two is chance.", "The measured Néel temperature of its Ce atoms is 5.3 K, by specific heat, on a single crystal (Ogasawara, thesis, 2019).", "The measured effective moment of the f ion is 2.59 μB, fitted above about 175 K, by a Curie–Weiss fit to susceptibility, on a single crystal (Ogasawara, thesis, 2019).", "A real order can be non-collinear, or repeat over a longer distance than any of the few arrangements that are calculated.", "An ordered moment that is measured by neutrons includes the orbital part, and in an antiferromagnet is lowered by zero-point fluctuations of the spins, while a calculated one is the spin within a sphere.", "Measured: volume 26.65 Å³/atom (295 K, diffraction)."], "notes_on_the_results": {"notes": ["The formation energy is relative to fcc Ce, ω-Ti (lower in r²SCAN+rVV10 than its usual form) and rhombohedral Sb.", "The relaxed crystal is itself among the listed phases, one from the Materials Project, and the Materials Project or the COD lists a sample in its space group.", "The magnetic order is undecided, since the lowest states are too close to rank with confidence."], "on_the_method": {"known_error": "On compounds with a large volume per atom in our tests, it missed measured formation enthalpies by 0.06 eV per atom and volumes by 1.7% on average. Its competing phases and elements may have used any of our builds. Put on one zero, their energies agreed within 0.13 meV per atom in nine of ten, but about one magnetic run in fifty ended in another state."}}, "run_times": {"relaxation_and_ground_state": ["r²SCAN+rVV10 single point (18 atoms, 36 k-points, spin-polarised): 2.3 min on 4 vCPUs (AMD EPYC).", "r²SCAN+rVV10 single point, 16 runs (spin-polarised): from 65 s (18 atoms, 175 k-points, light settings) to 11 min (36 atoms, 126 k-points, light settings) on 16 vCPUs (AMD EPYC), summing to 70 min.", "r²SCAN+rVV10 single point, 4 runs (36 atoms, spin-polarised): from 22 min (144 k-points) to 55 min (126 k-points, light settings) on 32 vCPUs (Intel Xeon), summing to 3.1 h.", "r²SCAN+rVV10 relaxation, 3 runs (18 atoms, spin-polarised): from 3.3 min (96 k-points, 5 steps) to 4.6 min (288 k-points, 4 steps) on 16 vCPUs (AMD EPYC), summing to 12 min.", "r²SCAN+rVV10 single point (18 atoms, 175 k-points, light settings): 11 s on 16 vCPUs (AMD EPYC).", "r²SCAN+rVV10 single point, with its SCF unconverged, 2 runs (36 atoms, 126 k-points, spin-polarised, light settings): 24 to 37 min each on 16 vCPUs (AMD EPYC).", "r²SCAN+rVV10 single point with band energies (18 atoms, 288 k-points, bands at 72 k-points, spin-polarised): 2.9 min on 16 vCPUs (AMD EPYC).", "r²SCAN+rVV10 single point with density of states (18 atoms, 45 k-points, 360-point k-mesh for the density of states, spin-polarised): 2.4 min on 16 vCPUs (Intel Xeon).", "r²SCAN+rVV10+SOC single point with density of states (18 atoms, 45 k-points, 360-point k-mesh for the density of states): 11 min on 16 vCPUs (AMD EPYC).", "Together these used 141 vCPU-hours."]}}